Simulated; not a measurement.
{"fragment": "CN", "formula": "CN", "face": "Ni₂Al₃(10-11)", "about": "Part of a network of reactions for the thermal atomic layer deposition of Ni2Al3 on itself. The slab was cut from the crystal at rev-vdW-DF2's lattice (a = 4.023, c = 4.895 Å), and is 8.5 Å thick, with its lowest 56% of atoms held and Al outermost. In rev-vdW-DF2 it had the lowest surface energy of 27 endings of 9 low-index faces that aren't polar, each in its smallest cell, at chemical potentials midway between those of the film's equilibria with its two neighbouring solids. In rev-vdW-DF2's tests of this slab with Cl, CO and an adatom, a finer k-mesh than the energies' moved an energy of adsorption by up to 0.01 eV (0.9%), a wider cell (where the site was the same) by 0.01 eV (0.9%), and more held layers by 0.04 eV (2.9%), where the percentages are of those energies' mean size.", "method": "Plane-wave PAW DFT. rev-vdW-DF2 made the structures and vibrations, from starts that learned potentials proposed, and r²SCAN+rVV10, optB88-vdW and RPBE are single points on those structures. optB88-vdW is close kin to rev-vdW-DF2, so their agreement shows little, and RPBE has no dispersion, so it binds large fragments too weakly. A star marks what is adsorbed. Each fragment is alone in its cell on a clean face, where a film that grows is crowded and rough. Energies are electronic, with no zero-point energy unless they say so. The slab is Al60Ni30, with its lowest 50 atoms held, in a cell of 1.21 nm² by 25 Å, with a dipole correction. Its k-mesh is 2×2 shifted for structures and 3×3 for energies, which are extrapolated from a Gaussian smearing of 0.2 eV. Each energy had a search for lower electronic states. rev-vdW-DF2's also tested for a magnet, and the other methods have spin only where it found one. Free molecules and solids were relaxed in rev-vdW-DF2 too, in cells and meshes of their own, and each method has one cutoff for them and the slab. Atoms count as bonded within 1.22 times the sum of their covalent radii plus 0.1 Å, and hollows of different stacking aren't told apart. Wavenumbers are with the slab held still, so by the reduced mass the stretch of a bond to one of its atoms is too low, by up to about half where that atom is much the lighter.", "search": "The learned potential PET-MAD relaxed 40 starts, which were made by docking it at random sites. It then tried 16 changes to the lowest. Another learned potential relaxed 48 more starts. DFT relaxed 4 of the proposed structures.", "known_errors": ["Against 9 binding energies of H, O and small molecules on Ru, Rh and Ir, derived from measurements, the mean absolute error was 0.33 eV (29% of the mean size) in rev-vdW-DF2, 0.49 (43%) in r²SCAN+rVV10, 0.33 (29%) in optB88-vdW and 0.29 (25%) in RPBE. In rev-vdW-DF2, all of them were too strong. RPBE's error is mostly that of NH₃ and two alkanes, which it binds too weakly or not at all. In rev-vdW-DF2, 7 differences between them of over 0.2 eV (0.61 on average) were 25% off, and 100% had the right sign. So rev-vdW-DF2 missed our pass mark (0.2 eV and 25%, with differences under 50% off and 85% right in sign). Trends between faces are barely tested. No measured case had a halogen, a precursor or a large ligand, or was on Mo or a compound.", "A random 75 early fragments were searched again, about three times as hard and from another seed. In rev-vdW-DF2 that found a state over 0.1 eV lower (3% of a mean formation energy) in 6 of them, by at most 0.8 eV. The larger ones among them had had about 50 to 65 starts on PET-MAD, where later ones have 112."], "formation_energy_eV": {"reaction": "CH4(g) + NH3(g) → CN* + 3.5 H2(g)", "rev-vdW-DF2": 1.66, "r²SCAN+rVV10": 1.93, "optB88-vdW": 1.46, "RPBE": 2.33, "range": "0.87 eV, 47% of their mean size (0.47 eV without RPBE)", "signs": "agree"}, "in_rev-vdW-DF2": {"bonded": "C to 2 Al; N to 2 Al", "bonds_to_the_slab_Å": {"C1–Al(s)": [1.98, 2.01], "N2–Al(s)": [1.91, 1.94]}, "own_bonds_Å": {"C1–N2": 1.32}, "bader_charge_e": -2.42, "bader_charges_e": {"C1": -0.71, "N2": -1.72}, "work_function_eV": {"clean": 3.87, "with_it": 4.04}, "largest_move_of_a_slab_atom_Å": 0.34, "wavenumbers_cm-1": "248 361 472 514 589 1248", "poses_and_their_eV_above_it_on_the_structures_mesh": [["C to 2 Al; N to 2 Al", 0.0], ["C to 2 Al; N to 2 Al", 0.02], ["C to 2 Al; N to 1 Al", 0.16], ["C to 1 Al", 0.36]], "structure_Å": "C1 0.00 0.00 1.03; N2 -0.36 1.27 1.15; Al(s) 1.66 -0.62 0.08; Al(s) -1.18 -1.29 0.10; Al(s) -1.93 1.61 0.08; Al(s) 0.87 2.27 0.09"}, "run_times": ["a search for a fragment's poses with the learned potential PET-MAD (92 atoms): 115 s on 16 vCPUs (Intel Xeon).", "relaxations with a learned potential, and not DFT (92 atoms): 7 s on one shared H100.", "rev-vdW-DF2 relaxation of a slab, 5 runs (90 to 92 atoms): 31 to 164 s each on 16 vCPUs (AMD EPYC, Intel Xeon).", "rev-vdW-DF2 single point on a slab, with a search for lower electronic states, 3 runs (90 to 92 atoms): 43 to 650 s each on 16 vCPUs (Intel Xeon).", "r²SCAN+rVV10 single point on a slab, with a search for lower electronic states, 2 runs (90 to 92 atoms): 108 to 135 s each on 16 vCPUs (AMD EPYC).", "optB88-vdW single point on a slab, with a search for lower electronic states, 2 runs (90 to 92 atoms): 32 to 90 s each on 16 vCPUs (AMD EPYC, Intel Xeon).", "RPBE single point on a slab, with a search for lower electronic states, 2 runs (90 to 92 atoms): 42 to 69 s each on 16 vCPUs (AMD EPYC, Intel Xeon).", "rev-vdW-DF2 force constants of an adsorbate by finite differences in the DFT code (92 atoms): 170 s on 16 vCPUs (AMD EPYC)."]}